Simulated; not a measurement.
{"formula": "Ba3Sn2O7", "space_group": "Cmmm", "property": "Bader charges", "method": {"name": "r²SCAN+rVV10, with Bader's analysis of the density", "program": "our DFT code", "known_error": "In our tests on over 100 crystals, our DFT code's and VASP's mean charges of an element differed by 0.01 e in the median, and by about 0.3 e at most, in perchlorates, where our DFT code's match a calculation with all the electrons."}, "notes": ["A Bader charge is not an oxidation state: in a salt it's usually smaller, and in an alloy it also counts how the atoms share the space.", "Our own script averages the atoms' charges, and gives any maximum of the density on a bond between two like atoms of a non-metal or metalloid to those atoms.", "The values leave out spin–orbit coupling.", "The remaining notes are on the crystal's structure and ground state.", "The gap in r²SCAN+rVV10 is typically 20 to 30% too narrow, by our tests."], "caution": "The crystal's structure or ground state is in some doubt; see the notes after the results.", "structure": {"cell": {"a": 4.158, "b": 21.885, "c": 4.052}, "sites": [["Ba", "2a", 0, 0, 0], ["Ba", "4i", 0, 0.1825, 0], ["Sn", "4j", 0, 0.4049, 0.5], ["O", "2c", 0.5, 0, 0.5], ["O", "4i", 0, 0.4058, 0], ["O", "4j", 0, 0.0937, 0.5], ["O", "4j", 0, 0.3114, 0.5]], "relaxed_in": "r²SCAN+rVV10", "starting_structure": "a calculated one from the Alexandria database"}, "values": {"mean_charges_e": {"Ba": 1.56, "Sn": 2.55, "O": -1.4}, "mean_basin_volumes_Å3": {"Ba": 22.9, "Sn": 9.4, "O": 13.8}}, "ground_state": {"method": "r²SCAN+rVV10", "program": "our DFT code", "energy_above_hull_meV_per_atom": 81, "magnetic_order": "none"}, "notes_on_the_results": {"notes": ["The remaining notes are on the crystal's structure and ground state.", "The crystal lies 81 meV per atom above another structure of this formula, one from the Materials Project in space group I4/mmm."]}, "run_times": {"this_property": ["Our DFT code, r²SCAN+rVV10 single point with Bader charges (12 atoms, 243 k-points): 23 s on 4 vCPUs (AMD EPYC)."]}}